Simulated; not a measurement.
{"formula": "Ag2PuBr6", "space_group": "P2_1/c", "property": "effective masses", "method": {"name": "r²SCAN+rVV10 without spin–orbit coupling or phonons, as the bare bands' conductivity masses, averaged over each edge's carriers at 300 K", "program": "The DFT code and BoltzTraP2 26.3.1", "known_error": "We have no test on magnets or on bands as narrow as its electrons', whose masses depend strongly on the functional, and whose real carriers often hop as small polarons."}, "notes": ["A carrier's mass is the harmonic mean over directions.", "The distance to the next band is the least at one k-point, among the states within 0.1 eV of the edge.", "A density-of-states mass is that of one band with both spins which would hold as many carriers.", "The moments are held in their order, which a real crystal may have lost at 300 K. Another order, even of nearly the same energy, can halve or double a heavy mass.", "Values are capped at 50 mₑ. A heavier mass is only rough, and the interpolation's noise can make it far too light.", "In reality an actinide's 5f bands are much changed by spin–orbit coupling and by correlation, which are left out, so the figures for any edge that is made of them are only a rough guide.", "Coordinates of k are in the reciprocal axes of the conventional cell.", "The remaining notes are on the crystal's structure and ground state.", "A partly filled 5f shell has several states in r²SCAN, and a calculation can end in one that is up to 0.1 eV per atom above the lowest, with another gap and another ranking of the magnetic orders.", "r²SCAN puts the filled 5f levels of plutonium too high and the empty ones too low, so the real gap may be much wider than r²SCAN's, as it was by 1.5 to 2 eV in our tests of three dioxides.", "The ground state's two gaps alone don't show whether spin–orbit coupling has inverted the bands.", "r²SCAN+rVV10 can choose the wrong magnetic order, or give one to a crystal that really has none."], "caution": "Some of these results are doubtful; see the notes after them.", "structure": {"cell": {"a": 6.619, "b": 7.371, "c": 12.543, "beta": 122.51}, "sites": [["Ag", "4e", 0.3189, 0.1326, 0.8363], ["Pu", "2a", 0, 0, 0], ["Br", "4e", 0.1001, 0.1732, 0.4329], ["Br", "4e", 0.2388, 0.7002, 0.4134], ["Br", "4e", 0.4061, 0.044, 0.2432]], "relaxed_in": "r²SCAN+rVV10", "starting_structure": "a calculated one from the Alexandria database"}, "values": {"electron_mass_mₑ": 10, "electron_masses_by_direction_mₑ": {"along b": 3.8, "at 15° from a": 38, "at 15° from the normal to the ab plane": "over 50"}, "electron_density_of_states_mass_mₑ": 11, "effective_density_of_conduction_states_at_300_K_per_cm3": 9.1e+20, "conduction_bottom_at": "zone-boundary point k = (0, 0.5, 0.5)", "distance_to_the_next_conduction_band_of_its_spin_eV": 0.0, "distance_to_the_conduction_bottom_of_the_other_spin_eV": 1.4, "hole_mass_mₑ": 2.2, "hole_masses_by_direction_mₑ": {"along b": 1.6, "at 17° from [10−1]": 1.7, "at 21° from the normal to the ab plane": 9.1}, "hole_density_of_states_mass_mₑ": 2.7, "effective_density_of_valence_states_at_300_K_per_cm3": 1.1e+20, "valence_top_at": "near k = (0, 0.17, 0)", "distance_to_the_next_valence_band_of_its_spin_eV": 0.0, "distance_to_the_valence_top_of_the_other_spin_eV": 0.12}, "ground_state": {"method": "r²SCAN+rVV10", "program": "dft", "energy_above_hull_meV_per_atom": 19, "magnetic_order": "ferromagnetic"}, "notes_on_the_results": {"notes": ["Electrons, whose edge lies at the zone-boundary point k = (0, 0.5, 0.5): 3.78 mₑ along b, 37.5 at 15° from a and 170 at 15° from the normal to the ab plane, with a harmonic mean of 10.1. Their density-of-states mass, that of one band with both spins which would hold as many carriers as all their valleys do, is 11.0 mₑ. Two bands of one spin meet at the edge, to within 5 meV. The other spin's edge lies about 1.40 eV higher.", "HSE06 puts the conduction bottom at zone-boundary point k = (0, 0.5, 0), so the electrons' masses may differ from these.", "The gap of these bands, 0.14 eV, is well under HSE06's, 0.99, so their edges may be other states than the real ones, or have other shapes.", "The remaining notes are on the crystal's structure and ground state.", "The crystal's relaxation moved far from the starting structure.", "The crystal's strongest bonds, judged by their lengths, formed chains before its relaxation, and now form a three-dimensional network.", "The ground state's moments on plutonium are the spins alone, without the orbital moments that spin–orbit coupling brings. The real moments on plutonium, and their order, may be quite different, or they may vanish."]}, "run_times": {"this_property": ["r²SCAN+rVV10 single point with band energies, 9 runs (18 atoms, 96 k-points, spin-polarised): from 4.5 min (bands at 36 k-points) to 15 min (bands at 236 k-points) on 16 vCPUs, summing to 87 min.", "BoltzTraP2, band interpolation and Boltzmann transport (18 atoms, 11 bands, 549 irreducible k-points): 13 s on 4 vCPUs (Intel Xeon).", "Together these used 23 vCPU-hours."]}}